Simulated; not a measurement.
{"formula": "Ta4CoAs", "space_group": "P4/mcc", "property": "electric field gradients and quadrupole couplings", "method": {"name": "r²SCAN", "program": "dft", "known_error": "In our tests on 74 crystals, 83 quadrupole couplings of various elements lay typically 10% from the measured ones, and within 25% four times in five, though small ones can be far off."}, "notes": ["The gradients are for atoms at rest. Vzz is the tensor's principal value of largest size. A coupling is the size of eQVzz/h, for the isotope's tabulated quadrupole moment Q (Stone, IAEA, INDC(NDS)-0833, 2021).", "Spin–orbit coupling is left out, which can move the gradients at and beside Ta. In our tests it moved some heavy elements' by next to nothing, and Bi's in Bi₂Se₃ by over half.", "The remaining notes are on the crystal's structure and ground state.", "r²SCAN puts the magnetic metals Cr, Fe and Co too low in energy beside many of their compounds, so one that has been made can seem unstable, most of all where that element is among its competing phases."], "caution": "Some of these results are doubtful; see the notes after them.", "structure": {"cell": {"a": 6.194, "c": 5.041}, "sites": [["Ta", "8m", 0.1472, 0.3277, 0], ["Co", "2a", 0, 0, 0.25], ["As", "2c", 0.5, 0.5, 0.25]], "relaxed_in": "r²SCAN", "starting_structure": "a calculated one from the Alexandria database"}, "values": {"sites": {"Ta": {"Vzz_1e21_V_per_m2": 16.5, "asymmetry": 0.65, "isotope": "181Ta", "quadrupole_coupling_size_MHz": 1267, "highest_NQR_line_MHz": 260}, "Co": {"Vzz_1e21_V_per_m2": 5.74, "asymmetry": 0.0, "isotope": "59Co", "quadrupole_coupling_size_MHz": 58.3, "highest_NQR_line_MHz": 12.5}, "As": {"Vzz_1e21_V_per_m2": 15.6, "asymmetry": 0.0, "Vzz_axis": "along c (towards a neighbouring As)", "isotope": "75As", "quadrupole_coupling_size_MHz": 117, "highest_NQR_line_MHz": 58.7}}}, "ground_state": {"method": "r²SCAN", "program": "dft", "energy_above_hull_meV_per_atom": 74, "magnetic_order": "none"}, "notes_on_the_results": {"notes": ["By Löwdin's projections, As's p orbital along the axis of Vzz holds 1.02 electrons, and the two across it 1.31 each on average. These counts move charge from anions to cations, so they compare only between sites with like neighbours, and to about 0.03 electron. In our tests such counts followed large changes of a gradient, but not always those of about 10%.", "At Ta and Co, a coarser mesh of k-points may change the gradient by up to a quarter, or by 0.04 × 10²¹ V/m² where it is small.", "The remaining notes are on the crystal's structure and ground state.", "The crystal lies 74 meV per atom above another structure of this formula, one built by analogy with a form of Ta₄CoSi, in space group I422."]}, "run_times": {"this_property": ["r²SCAN single point with electric field gradients (12 atoms, 1,008 k-points): 9 s on 16 vCPUs (AMD EPYC).", "r²SCAN single point with electric field gradients (12 atoms, 448 k-points): 37 s on 4 vCPUs (Intel Xeon).", "r²SCAN single point (12 atoms, 448 k-points): 49 s on 4 vCPUs (Intel Xeon).", "Together these used 8.1 vCPU-minutes."]}}